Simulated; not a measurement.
{"reaction": "[Cu(H₂PO₄)(H₂O)₄]⁺ + e⁻ ⇌ [Cu(H₂PO₄)(H₂O)₂] + 2 H₂O", "what": "Reduction of Cu(II) with 1 × phosphate, at a net charge of +1, to Cu(I), with no proton", "ligand": {"name": "phosphate", "as_a_neutral_molecule": "H₃PO₄", "SMILES_without_its_movable_protons,_and_with_its_donors_numbered": "[O-:1]P([O-:2])([O-:3])=[O:4]"}, "about": "An equilibrium in water at 25 °C and infinite dilution, of the sort that decides what wet etches, cleans and polishes dissolve and keep in solution. A complex here has one central atom, and is given in its lowest form found, with whatever number of bound waters that has. Ions and ligands are crossed to fill series, so many of these species would really precipitate, polymerise or react further, or form too slowly to be seen, and none of that is considered.", "series": ["Reduction of M(II) with 1 × phosphate, at a net charge of +1, to M(I), with no proton", "Reduction of Cu(II) with 1 × L, at a net charge of +1, to Cu(I), with no proton", "Reduction of Cu(II) with n × phosphate, at a net charge of +2 − n, to Cu(I), with no proton", "Reduction of Cu(II) with 1 × phosphate, at a net charge of q, to Cu(I), with no proton"], "method": {"solvent": "There are two models of the water, both inside a continuum. The fuller one gives each solute 12 explicit outer waters, beyond any that are bound to its centre. The other has no outer waters. The continuum has no hydrogen bonds, and hydrates small or highly charged ions too weakly, so without outer waters a reaction that neutralises charge is often too favourable by many powers of ten.", "structures": "The learned potential OrbMol-v2, with a cheap continuum and corrections from DFT, searched the number of bound waters, the donors, the protons' places, the shape and the conformation. The lowest forms were then relaxed in B3LYP-D4 by PySCF, in C-PCM water with SMD's radii, with def2-SVP on H to F, def2-TZVP on heavier atoms (less the main groups' f functions), and diffuse functions on N, chalcogens and halogens. They were ranked by their free energy in ωB97M-V, the main method, less 8 kJ/mol for each bound water, which is our estimate of its gain from outer waters. The lowest was given outer waters, as were any close second and any likely form with one or two more bound waters, which may last only among outer ones. The lowest of those was then taken, by that method and the potential's vibrations, or by DFT's own where those were in doubt. It's used in every method. The model with no outer waters uses the form from which that cluster was begun, which needn't be its own lowest. Except under its clusters, a species is described below as it is with no outer waters.", "outer_waters": "The learned potential searched about 250 arrangements of the outer waters on that form, and B3LYP-D4 relaxed the whole of the likeliest cluster in which the solute keeps its protons and ligands. Its vibrations are from one-sided differences of DFT's forces, less the potential's estimate of their anharmonic error. A solute X has the chemical potential of X(H₂O)₁₂, less that of (H₂O)₁₂ at a twelfth of the liquid's concentration. One minimum so stands for the liquid's many arrangements. Bound waters may come off as it relaxes, which leaves more than 12 outer ones, and those further ones are subtracted at water's own chemical potential. The solute's conformation isn't searched again among the waters, so it may keep an inner hydrogen bond that they would really open. A free ligand, or an ion with only water's ligands, usually has the mean of two or three independent searches. Any CCSD(T) value with outer waters is ωB97M-V's, plus what CCSD(T) changes in the reaction without them, in which each proton is for this counted as H₃O⁺ less H₂O. There is none if a species has another form among the waters.", "free_energies": "All methods share the terms for nuclear motion: a rigid rotor with B3LYP-D4's unscaled harmonic vibrations, from differences of its forces, with Grimme's free-rotor entropy for modes under about 100 cm⁻¹. Small imaginary wavenumbers, which waters' nearly free turns often give, count as real. The terms include the spin's multiplicity and the symmetry number, which for a complex and its clusters is that of its donors on the nearest ideal polyhedron, halved if it's chiral and its ligand isn't. A linear complex has the whole molecule's, if that is larger. Other forms, conformers and orbital degeneracy aren't counted. Solutes are at 1 mol/L, and water is the pure liquid.", "energies": "Final energies are single points by PySCF, in the def2-TZVPD basis with density fitting, in SMD's continuum of water at 25 °C, with SMD18's radii for Br and I and at least 2 Å for each metal. Elements past Kr have def2's scalar-relativistic core potentials, and there is no other relativity, no spin–orbit coupling and no counterpoise correction. The second continuum is C-PCM, with 1.2 times the van der Waals radii (1.32 Å for H, and at least 2.4 Å for metals) and no surface tensions. The values in a vacuum are on the same structures. There most ions with two or more negative charges don't bind their last electrons, which only the basis holds in. Open shells are unrestricted. Several fillings of the centre's open shell were tried where its levels lie close.", "water": "With outer waters, a water molecule's chemical potential is the step from (H₂O)₁₂ to (H₂O)₁₃, by the means of about 16 searches of each. Without them, it's that of one molecule in the continuum, at 55.34 mol/L.", "protons": "With outer waters, the proton's chemical potential is calculated, as the step from (H₂O)₁₂ to H⁺(H₂O)₁₂. Without them it isn't calculated: its hydration free energy is −1112.5 kJ/mol, which Tissandier and colleagues derived from measurements (as given by Kelly, Cramer and Truhlar, J. Phys. Chem. B 111, 408).", "electrons": "The electron is at the standard hydrogen electrode, with H₂ gas at 1 bar calculated in the same method.", "properties": "Charges, spins and Wiberg's bond orders are of ωB97M-V's orbitals in SMD, in intrinsic atomic orbitals that are built on the free atoms' Hartree–Fock orbitals. The frontier levels are that calculation's too, where the lowest empty one is often a diffuse state, and the dipole is about the centre of mass.", "tests": "Of 464 species that were searched again with twice the starts, 13 came out over 14 kJ/mol lower with outer waters, which is 2.5 powers of ten in a constant, and 13 as much higher. The largest fall was 25 kJ/mol. Of 925 searches of outer waters on ions that had several, 1 ended over 25 kJ/mol above their middle one, or the lower of two. Such a stray is left out, but wouldn't be noticed in a complex with a ligand, which nearly always has only one. In 189 reactions with no outer waters, ωB97M-V/def2-QZVPPD was 2.9 kJ/mol from the main method on average (4.2% of their free energies' mean size). In 189 reactions with no outer waters, ωB97M-V by Psi4 was 0.9 kJ/mol from the main method on average (1.3% of their free energies' mean size).", "runs": "The runs below include those on rival forms, whose warnings needn't apply to the forms that are used."}, "results": [{"model": "with 12 outer waters", "equation": "[Cu(H₂PO₄)(H₂O)₄]⁺ + e⁻ ⇌ [Cu(H₂PO₄)(H₂O)₂] + 2 H₂O", "known_error": "Against 76 potentials that were measured, or follow from measured constants, ωB97M-V's values with 12 outer waters were 0.20 V off on average (34% of their mean size), with a mean error of +0.12. The other methods' average misses were: PBE0-D3(BJ) 0.19, r²SCAN-D4 0.31, CCSD(T) 0.08 (on 12). Between like-charged cases that differ only in the ion or the ligand, the 104 changes were off by 35% of their measured mean size, and 96% of the 83 of 0.2 V or more had the right sign. Within one oxidation state, the 46 changes were off by 14% of their measured mean size, and 100% of the 35 of 0.2 V or more had the right sign. The check of ωB97M-V, whose marks were 0.3 V, 50% and 85%, was passed. For the 4 with this case's charges, the mean error was +0.19. For the 12 with this ion, the mean error was −0.09, with a standard deviation of 0.09. For the 2 with this ligand, the mean error was −0.11.", "scatter": "Independent searches of one solute's outer waters scatter by about 6 kJ/mol, which here is a standard deviation of about 0.08 in the value.", "standard potential against the hydrogen electrode, in V": {"ωB97M-V": 0.2, "PBE0-D3(BJ)": 0.38, "r²SCAN-D4": 0.08}, "agreement": "The 3 methods agree in sign, and span 0.30, or 150% of ωB97M-V's value. They share the structures and the model of the water, whose errors aren't in that spread."}, {"model": "with no outer waters", "equation": "[Cu(H₂PO₄)(H₂O)₅]⁺ + e⁻ ⇌ [Cu(H₂PO₄)(H₂O)₃] + 2 H₂O", "known_error": "Against 76 potentials that were measured, or follow from measured constants, ωB97M-V's values with no outer waters were 0.47 V off on average (83% of their mean size), with a mean error of +0.43. The other methods' average misses were: PBE0-D3(BJ) 0.36, r²SCAN-D4 0.27, LC-ωPBE-D3(BJ) 0.44, CCSD(T) 0.29 (on 12). Between like-charged cases that differ only in the ion or the ligand, the 104 changes were off by 29% of their measured mean size, and 99% of the 83 of 0.2 V or more had the right sign. Within one oxidation state, the 46 changes were off by 18% of their measured mean size, and 100% of the 35 of 0.2 V or more had the right sign. The check of ωB97M-V, whose marks were 0.3 V, 50% and 85%, was missed. For the 4 with this case's charges, the mean error was +0.48. For the 12 with this ion, the mean error was +0.38, with a standard deviation of 0.18. For the 2 with this ligand, the mean error was +0.31.", "standard potential against the hydrogen electrode, in V": {"ωB97M-V": 0.49, "PBE0-D3(BJ)": 0.3, "r²SCAN-D4": 0.1, "LC-ωPBE-D3(BJ)": 0.55}, "agreement": "The 4 methods agree in sign, and span 0.45, or 92% of ωB97M-V's value. They share the structures and the model of the water, whose errors aren't in that spread.", "in_another_continuum": {"ωB97M-V in C-PCM": 0.57}}], "free_energy's_parts_kJ_per_mol, with H₂ as the reductant": {"ωB97M-V energy in a vacuum": 971.7, "ωB97M-V SMD solvation": 176.9, "the protons' cited hydration": -1112.5, "B3LYP-D4 nuclear motion, with spin and symmetry": -83.6, "total with no outer waters": -47.5, "ωB97M-V change to the model with outer waters": 27.8, "total with 12 outer waters": -19.7}, "species": [{"species": "[Cu(H₂PO₄)(H₂O)₅]⁺", "spin": "doublet", "spins_tried": ["doublet"], "ωB97M-V_⟨S²⟩": 0.751, "coordination_number": 6, "shape": "octahedral", "opposite_each_other": ["H₂O and H₂O", "H₂O and H₂O", "H₂O and phosphoryl O of H₂PO₄"], "bonds_to_the_centre": [{"donor": "phosphoryl O of H₂PO₄", "B3LYP-D4_lengths_Å": [1.967], "ωB97M-V_bond_orders": [0.22]}, {"donor": "H₂O", "B3LYP-D4_lengths_Å": [2.03, 2.038, 2.046, 2.343, 2.374], "ωB97M-V_bond_orders": [0.17, 0.18, 0.16, 0.07, 0.07]}], "ωB97M-V_charges_e": {"Cu": 1.46, "H₂PO₄": -0.74, "H₂O, on average": 0.06}, "ωB97M-V_spin_on_the_centre": 0.8, "the_ligands'_movable_protons_are_on": {"phosphoryl O": 2}, "most_positive_proton": {"on": "O", "ωB97M-V_charge_e": 0.44, "B3LYP-D4_bond_length_Å": 0.973}, "ωB97M-V_levels_eV": {"highest filled": -10.858, "lowest empty": -0.844}, "ωB97M-V_dipole_D": 14.89, "ωB97M-V_SMD_solvation_energy_kJ_per_mol": -379.0, "B3LYP-D4_zero_point_energy_kJ_per_mol": 424.8, "symmetry_number": 4, "searched": {"relaxations by the learned potential": 660, "constitutions ranked by DFT": 56, "forms that DFT began to relax": 10}, "other_forms": [{"form": "[Cu(H₂PO₄)(H₂O)₄]⁺", "spin": "doublet", "shape": "square pyramidal", "donors": {"phosphoryl O of H₂PO₄": 1, "H₂O": 4}, "the_ligands'_movable_protons_are_on": {"phosphoryl O": 2}, "free_energy_above_it_with_no_outer_waters_kJ_per_mol": {"ωB97M-V": 0.6, "PBE0-D3(BJ)": -4.1, "r²SCAN-D4": -1.6, "LC-ωPBE-D3(BJ)": -6.8}}, {"form": "[Cu(H₂PO₄)(H₂O)₃]⁺", "spin": "doublet", "shape": "square planar", "donors": {"phosphoryl O of H₂PO₄": 1, "H₂O": 3}, "the_ligands'_movable_protons_are_on": {"phosphoryl O": 2}, "free_energy_above_it_with_no_outer_waters_kJ_per_mol": {"ωB97M-V": 11.9, "PBE0-D3(BJ)": 6.1, "r²SCAN-D4": 12.6, "LC-ωPBE-D3(BJ)": 1.0}}], "B3LYP-D4_harmonic_wavenumbers_cm⁻¹": "46 65 72 76 87 95 104 109 130 132 137 140 156 167 176 190 194 236 238 261 292 315 318 364 368 373 376 386 393 429 476 489 503 506 523 622 633 645 655 820 875 950 997 1020 1076 1185 1575 1576 1576 1589 1596 3257 3678 3733 3736 3740 3748 3764 3788 3806 3809 3818 3842", "B3LYP-D4_atoms_Å": "Cu 0.000 0.000 0.000; O 0.261 1.950 -0.001; P -0.772 2.968 0.444; O -1.776 3.071 -0.807; O -0.087 4.398 0.578; O -1.493 2.685 1.719; O -0.999 0.044 1.776; O -1.996 0.185 -1.272; O 1.093 -0.074 -1.728; O -0.294 -2.008 -0.060; O 1.978 -0.369 1.199; H 1.067 0.785 -2.183; H -0.497 -2.347 -0.948; H -1.798 -0.508 1.757; H 1.831 -0.789 2.061; H -2.184 1.141 -1.304; H 0.770 -0.722 -2.377; H -2.759 -0.201 -0.814; H -2.558 3.632 -0.659; H 2.620 -0.943 0.753; H 0.492 -2.502 0.233; H -1.308 0.977 1.933; H 0.389 4.708 -0.212", "its_clusters_with_outer_waters": [{"its_form_in_this_cluster": {"form": "[Cu(H₂PO₄)(H₂O)₄]⁺", "spin": "doublet", "shape": "square pyramidal", "donors": {"phosphoryl O of H₂PO₄": 1, "H₂O": 4}, "the_ligands'_movable_protons_are_on": {"phosphoryl O": 2}}, "hydrogen_bonds_given_to_the_outer_waters": 9, "hydrogen_bonds_taken_from_them": 6, "ωB97M-V_charge_on_them_e": 0.47, "B3LYP-D4_bonds_to_the_centre_Å": {"phosphoryl O of H₂PO₄": [1.955], "H₂O": [1.984, 2.032, 2.055, 2.223]}, "ωB97M-V_chemical_potential_less_that_with_no_outer_waters_kJ_per_mol": -30.5}], "the_first_cluster's_B3LYP-D4_atoms_Å": "Cu 0.000 0.000 0.000; O 0.011 1.914 0.400; P -1.228 2.768 0.661; O -1.965 2.889 -0.749; O -0.744 4.221 1.036; O -2.159 2.240 1.711; O -1.093 -0.331 1.681; O -2.910 0.376 -1.860; O 0.654 0.458 -1.894; O -0.402 -1.858 -0.568; O 2.008 -0.282 0.909; H 0.446 1.396 -2.157; H -0.580 -1.936 -1.533; H -1.830 -0.998 1.533; H 2.243 -1.144 1.322; H -2.414 1.195 -1.681; H 0.181 -0.112 -2.546; H -3.447 0.269 -1.049; H -2.950 3.151 -0.726; H 2.691 -0.087 0.234; H 0.166 -2.622 -0.278; H -1.533 0.517 1.925; H -0.062 4.582 0.371; O 2.600 2.925 0.351; H 3.039 2.300 -0.260; H 1.711 2.524 0.480; O 3.367 0.717 -1.299; H 4.067 0.384 -1.880; H 2.518 0.550 -1.761; O -4.515 3.326 -0.642; H -4.710 2.442 -0.250; H -4.929 3.320 -1.519; O 0.057 -2.168 3.553; H -0.269 -1.411 3.024; H -0.446 -2.931 3.191; O 0.040 3.002 -2.625; H -0.828 3.048 -2.169; H -0.145 3.125 -3.568; O -4.298 0.874 0.575; H -4.865 0.415 1.212; H -3.568 1.278 1.101; O 0.922 -3.965 0.387; H 1.367 -4.604 -0.190; H 1.604 -3.622 1.019; O -1.227 -4.203 2.091; H -0.495 -4.306 1.438; H -1.475 -5.097 2.370; O 2.360 -2.654 2.239; H 1.594 -2.496 2.856; H 3.121 -2.895 2.788; O 1.060 4.922 -0.743; H 1.778 4.333 -0.405; H 0.735 4.434 -1.530; O -2.961 -2.187 1.435; H -3.269 -2.284 0.521; H -2.421 -2.995 1.614; O -1.112 -1.236 -3.084; H -1.891 -0.731 -2.739; H -1.363 -1.612 -3.941"}, {"species": "[Cu(H₂PO₄)(H₂O)₃]", "spin": "singlet", "coordination_number": 4, "shape": "irregular, and nearest to tetrahedral", "opposite_each_other": ["H₂O and phosphoryl O of H₂PO₄"], "bonds_to_the_centre": [{"donor": "phosphoryl O of H₂PO₄", "B3LYP-D4_lengths_Å": [2.005], "ωB97M-V_bond_orders": [0.17]}, {"donor": "H₂O", "B3LYP-D4_lengths_Å": [2.029, 2.348, 2.38], "ωB97M-V_bond_orders": [0.15, 0.07, 0.06]}], "ωB97M-V_charges_e": {"Cu": 0.73, "H₂PO₄": -0.79, "H₂O, on average": 0.02}, "the_ligands'_movable_protons_are_on": {"phosphoryl O": 2}, "most_positive_proton": {"on": "O", "ωB97M-V_charge_e": 0.436, "B3LYP-D4_bond_length_Å": 0.973}, "ωB97M-V_levels_eV": {"highest filled": -8.241, "lowest empty": 0.514}, "ωB97M-V_dipole_D": 10.07, "ωB97M-V_SMD_solvation_energy_kJ_per_mol": -140.4, "B3LYP-D4_zero_point_energy_kJ_per_mol": 291.2, "symmetry_number": 3, "searched": {"relaxations by the learned potential": 660, "constitutions ranked by DFT": 46, "forms that DFT began to relax": 14}, "other_forms": [{"form": "[Cu(H₂PO₄)(H₂O)₂]", "spin": "singlet", "shape": "T-shaped", "donors": {"phosphoryl O of H₂PO₄": 1, "H₂O": 2}, "the_ligands'_movable_protons_are_on": {"phosphoryl O": 2}, "free_energy_above_it_with_no_outer_waters_kJ_per_mol": {"ωB97M-V": -12.8, "PBE0-D3(BJ)": -13.8, "r²SCAN-D4": -11.2, "LC-ωPBE-D3(BJ)": -16.6}}, {"form": "[Cu(H₂PO₄)(H₂O)]", "spin": "singlet", "shape": "linear", "donors": {"phosphoryl O of H₂PO₄": 1, "H₂O": 1}, "the_ligands'_movable_protons_are_on": {"phosphoryl O": 2}, "free_energy_above_it_with_no_outer_waters_kJ_per_mol": {"ωB97M-V": -13.6, "PBE0-D3(BJ)": -14.5, "r²SCAN-D4": -8.0, "LC-ωPBE-D3(BJ)": -20.8}}], "B3LYP-D4_harmonic_wavenumbers_cm⁻¹": "44 47 51 61 88 98 118 134 135 146 177 212 245 286 290 326 341 344 368 403 431 434 474 478 502 569 627 758 811 856 1001 1024 1078 1198 1583 1585 1588 3424 3642 3746 3751 3753 3812 3819 3821", "B3LYP-D4_atoms_Å": "Cu 0.000 0.000 0.000; O 1.657 0.971 0.574; P 2.685 1.372 -0.454; O 2.015 2.632 -1.215; O 3.982 1.964 0.275; O 3.165 0.350 -1.430; O -1.700 -1.033 0.401; O 0.999 -1.345 -1.645; O -0.719 1.736 -1.462; H 0.136 2.198 -1.563; H 1.833 -0.822 -1.712; H -1.936 -1.663 -0.299; H -2.484 -0.469 0.508; H -0.927 1.400 -2.347; H 2.523 2.952 -1.980; H 0.559 -1.228 -2.501; H 3.795 2.625 0.964", "its_clusters_with_outer_waters": [{"its_form_in_this_cluster": {"form": "[Cu(H₂PO₄)(H₂O)₂]", "spin": "singlet", "shape": "T-shaped", "donors": {"phosphoryl O of H₂PO₄": 1, "H₂O": 2}, "the_ligands'_movable_protons_are_on": {"phosphoryl O": 2}}, "hydrogen_bonds_given_to_the_outer_waters": 5, "hydrogen_bonds_taken_from_them": 6, "ωB97M-V_charge_on_them_e": 0.13, "B3LYP-D4_bonds_to_the_centre_Å": {"phosphoryl O of H₂PO₄": [1.937], "H₂O": [1.955, 2.334]}, "ωB97M-V_chemical_potential_less_that_with_no_outer_waters_kJ_per_mol": -27.8}], "the_first_cluster's_B3LYP-D4_atoms_Å": "Cu 0.000 0.000 0.000; O 1.116 1.162 1.076; P 2.283 1.966 0.521; O 1.625 3.123 -0.350; O 3.029 2.675 1.727; O 3.299 1.190 -0.268; O -1.645 -0.809 -0.677; O 1.720 -0.805 -1.357; O -0.941 2.987 -1.578; H -0.034 2.929 -1.214; H 2.425 -0.179 -1.075; H -1.609 -1.810 -0.713; H -2.406 -0.534 -0.097; H -1.079 2.172 -2.110; H 2.261 3.673 -0.920; H 1.503 -0.580 -2.297; H 2.433 3.158 2.394; O 1.364 -3.384 -0.594; H 1.584 -2.467 -0.896; H 1.852 -3.974 -1.188; O -1.510 0.633 -3.008; H -1.695 0.036 -2.244; H -2.308 0.628 -3.557; O -2.333 0.330 3.539; H -2.768 0.209 2.663; H -1.855 -0.498 3.699; O 0.965 -0.123 -3.885; H 0.902 -0.883 -4.483; H 0.031 0.127 -3.683; O -1.348 -3.439 -0.770; H -1.610 -3.814 -1.624; H -0.356 -3.500 -0.750; O -0.701 2.407 2.683; H -1.219 1.692 3.122; H -0.066 1.927 2.097; O -3.431 0.295 0.974; H -3.199 1.251 0.791; H -4.389 0.219 0.852; O 5.231 2.669 -1.440; H 5.759 2.197 -2.101; H 4.582 2.015 -1.071; O 1.483 3.829 3.479; H 0.608 3.390 3.328; H 1.336 4.768 3.289; O 3.271 4.514 -1.817; H 4.059 3.914 -1.839; H 2.962 4.570 -2.734; O -2.570 2.812 0.638; H -2.009 2.877 -0.175; H -1.920 2.785 1.378; O 5.571 3.894 1.104; H 5.648 3.527 0.200; H 4.717 3.533 1.412"}], "run_times": ["a search by a learned potential (OrbMol-v2, with a cheap continuum), with single points by B3LYP-D4 in C-PCM water in PySCF, 2 runs (17 to 23 atoms): 130 to 399 s each on 16 vCPUs (AMD EPYC, Intel Xeon).", "relaxation of the likeliest forms by B3LYP-D4 in C-PCM water, in PySCF (23 atoms): 1,182 s on 16 vCPUs (AMD EPYC).", "a search by a learned potential (OrbMol-v2, with a cheap continuum), with single points and forces by B3LYP-D4 in C-PCM water in PySCF, 4 runs (14 to 23 atoms): 159 to 583 s each on 16 vCPUs (AMD EPYC).", "relaxation of the likeliest forms by B3LYP-D4 in C-PCM water, in PySCF, 3 runs (17 to 20 atoms): 170 to 1,002 s each on 8 vCPUs (AMD EPYC, Intel Xeon).", "a search by a learned potential (OrbMol-v2, with a cheap continuum), with single points by B3LYP-D4 in C-PCM water in PySCF (3 atoms): 18 s on 8 vCPUs (AMD EPYC).", "relaxation of the likeliest forms by B3LYP-D4 in C-PCM water, in PySCF (3 atoms): 17 s on 4 vCPUs (AMD EPYC).", "vibrations by B3LYP-D4 in C-PCM water, in PySCF, 3 runs (2 to 11 atoms): 5 to 338 s each on 4 vCPUs (AMD EPYC, Intel Xeon).", "def2-TZVPD single points in PySCF, in four functionals in SMD water, and in ωB97M-V also in C-PCM and a vacuum, 13 runs (2 to 23 atoms): 5 to 1,493 s each on 4 vCPUs (AMD EPYC, Intel Xeon).", "vibrations by B3LYP-D4 in C-PCM water, in PySCF, 5 runs (14 to 23 atoms): 255 to 924 s each on 16 vCPUs (AMD EPYC, Intel Xeon).", "a search of outer waters by a learned potential (OrbMol-v2, with a cheap continuum), 3 runs (50 to 59 atoms): 499 to 762 s each on 32 vCPUs (AMD EPYC, Intel Xeon).", "relaxation with outer waters by B3LYP-D4 in C-PCM water, in PySCF (59 atoms): 1,366 s on 32 vCPUs (AMD EPYC).", "vibrations with outer waters by B3LYP-D4 in C-PCM water, in PySCF, 7 runs (53 to 59 atoms): 1,943 to 2,695 s each on 32 vCPUs (AMD EPYC, Intel Xeon).", "def2-TZVPD single points in PySCF, in three functionals in SMD water, 2 runs (53 to 59 atoms): 990 to 1,523 s each on 32 vCPUs (AMD EPYC).", "relaxation with outer waters by B3LYP-D4 in C-PCM water, in PySCF, 2 runs (50 to 53 atoms): 797 to 948 s each on 16 vCPUs (AMD EPYC).", "def2-TZVPD single points in PySCF, in three functionals in SMD water (50 atoms): 1,394 s on 16 vCPUs (Intel Xeon).", "relaxation by B3LYP-D4 in C-PCM water, in PySCF (2 atoms): 17 s on 4 vCPUs (AMD EPYC)."]}